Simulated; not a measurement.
{"formula": "SrZnAsCl", "space_group": "R-3m", "property": "effective masses", "method": {"name": "r²SCAN+rVV10 without spin–orbit coupling or phonons, as the bare bands' conductivity masses, averaged over each edge's carriers at 300 K", "program": "The DFT code and BoltzTraP2 26.3.1", "known_error": "In our tests against HSE06 with spin–orbit coupling, r²SCAN's mean masses were 8% off for the electrons of 12 semiconductors and 13% off for the holes of nine, which were mostly too light."}, "notes": ["A carrier's mass is the harmonic mean over directions.", "The distance to the next band is the least at one k-point, among the states within 0.1 eV of the edge.", "Spin–orbit coupling splits a degenerate valence top, and can make the holes' density-of-states mass lighter.", "Values are capped at 50 mₑ. A heavier mass is only rough, and the interpolation's noise can make it far too light."], "caution": "The crystal's structure or ground state is in some doubt; see the notes after the results.", "structure": {"cell": {"a": 4.254, "c": 38.349}, "sites": [["Sr", "6c", 0, 0, 0.094], ["Zn", "6c", 0, 0, 0.3092], ["As", "6c", 0, 0, 0.3762], ["Cl", "6c", 0, 0, 0.2013]], "relaxed_in": "r²SCAN+rVV10", "starting_structure": "a calculated one from the Alexandria database"}, "values": {"electron_mass_mₑ": 0.15, "electron_masses_by_direction_mₑ": {"in the ab plane": 0.1, "along c": "over 50"}, "electron_density_of_states_mass_mₑ": 0.47, "effective_density_of_conduction_states_at_300_K_per_cm3": 8.2e+18, "conduction_bottom_at": "Γ", "distance_to_the_next_conduction_band_eV": 1.03, "hole_mass_mₑ": 0.79, "hole_masses_by_direction_mₑ": {"in the ab plane": 0.53, "along c": "over 50"}, "hole_density_of_states_mass_mₑ": 2.1, "effective_density_of_valence_states_at_300_K_per_cm3": 7.7e+19, "valence_top_at": "Γ", "distance_to_the_next_valence_band_eV": 0.0}, "ground_state": {"method": "r²SCAN+rVV10", "program": "dft", "energy_above_hull_meV_per_atom": 50, "magnetic_order": "none"}, "notes_on_the_results": {"notes": ["Electrons, whose edge lies at Γ: 0.10 mₑ in the ab plane and 7100 along c, with a harmonic mean of 0.15. Their density-of-states mass, with all bands and valleys, is 0.47 mₑ. At the edge's own wavevector, the next band lies 1.05 eV higher. Among the states within 0.1 eV of the edge, that vertical distance falls to about 1.03 eV.", "Holes, whose edge lies at Γ: 0.53 mₑ in the ab plane and 180 along c, with a harmonic mean of 0.79. Their density-of-states mass, with all bands and valleys, is 2.12 mₑ. Two bands meet at the edge, to within 5 meV.", "The remaining notes are on the crystal's structure and ground state.", "At its size, the gap in r²SCAN+rVV10 is typically 20 to 40% too narrow, by our tests, and can be under half the real one."]}, "run_times": {"this_property": ["r²SCAN+rVV10 single point with band energies, 3 runs (8 atoms, 128 k-points): from 8 s (bands at 1 k-point) to 23 s (bands at 73 k-points) on 4 vCPUs (Intel Xeon), summing to 45 s.", "r²SCAN+rVV10 single point with band energies, 4 runs (8 atoms, 128 k-points): from 9 s to 15 s (both of those: bands at 320 k-points) on 16 vCPUs (Intel Xeon), summing to 49 s.", "BoltzTraP2, band interpolation and Boltzmann transport (8 atoms, 3 bands, 277 irreducible k-points): 12 s on 4 vCPUs (AMD EPYC).", "Together these used 17 vCPU-minutes."]}}